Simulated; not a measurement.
{"formula": "MgRh3B", "space_group": "Pm-3m", "property": "optical response and colour of a metal", "method": {"name": "r²SCAN", "program": "dft", "known_error": "In our tests on 21 metals, its reflectance near 633 nm missed the measured one by 4 percentage points in the median, but by 19 to 28 in copper, TiN and AuAl₂, and in an earlier test by 38 in VN."}, "notes": ["The spectrum is that of independent particles, without local fields or spin–orbit coupling. The free electrons' damping isn't calculated, but taken as 0.1 eV. The transitions between bands are smeared by 0.1 eV, and their lifetimes, which would smooth peaks and dips, are left out.", "A reflectance is a flat surface's at normal incidence, and the colour is that of its mirror reflection in daylight. They and ε are means over polarisations. The film is free-standing and has that mean ε, and the sunlight is AM1.5G. The sphere is far smaller than the wavelength, and a value for a range is a mean over photon energy.", "The lowest plasmon is taken as the first energy at which ε₁ rises through zero with an ε₂ under 2, or under 5 if that zero is sharp. The strongest peak of energy loss can lie far higher. Over 8 eV ε₁ often grazes zero, so the plasmon can be many eV wide, and another zero could have counted. Its energy hasn't been tested against measurement."], "values": {"unscreened_plasma_energy_of_free_electrons_eV": 4.52, "lowest_plasmon_eV": 12.13, "interband_onset_eV": null, "reflectance_percent": {"450 nm": 58, "550 nm": 62, "633 nm": 59, "650 nm": 57}, "permittivity_at_633_nm": {"ε1": 7.1, "ε2": 33}, "interband_ε2": {"0.5 eV": 37, "0.75 eV": 31, "1 eV": 20, "1.25 eV": 21, "1.5 eV": 20, "2 eV": 33, "3 eV": 15, "5 eV": 4.9}, "colour_CIELAB": {"L*": 83, "a*": -3, "b*": 2, "C*": 4}, "sunlight_absorbed_by_an_opaque_piece_percent": 41, "daylight_through_a_10_nm_film_percent": 15, "absorption_of_a_small_sphere_in_water_um2_per_um3": {"400 to 700 nm": 13, "700 to 1350 nm": 5.8}, "mean_interband_ε2_from_800_to_2500_nm": 25}, "structure": {"cell": {"a": 4.071}, "sites": [["Mg", "1a", 0, 0, 0], ["Rh", "3c", 0, 0.5, 0.5], ["B", "1b", 0.5, 0.5, 0.5]], "relaxed_in": "r²SCAN", "starting_structure": "a calculated one from the Alexandria database"}, "ground_state": {"method": "r²SCAN", "program": "dft", "energy_above_hull_meV_per_atom": 48, "magnetic_order": "none"}, "notes_on_the_results": {"notes": ["The mean ε₁ first rises through zero at 1.13 eV, but with an ε₂ of 18 that is too damped to count as a plasmon. The lowest zero that is sharp, or has little loss, is the plasmon at 12.13 eV.", "Up to 8 eV, the mean ε₂ of the transitions between bands has local peaks of 33 at 2.0 eV, 5.7 at 5.5 eV and 5.8 at 6.8 eV. It is already over 1 at 0.3 eV, the lowest energy that is looked at, so no onset is given. A clear window, in which it stays under 1 just above the plasmon, is looked for only where the plasmon lies under 5 eV.", "Between 0.5 and 5 eV, a small sphere of it in water absorbs with its most prominent peak at 1.56 eV, where its cross-section for each volume is 7.1 μm² per μm³ and ε is 5.7 + 19i. By 5 eV that cross-section has risen further, to 86. The sphere's plasmon needs ε₁ near −3.5 and a small ε₂."]}, "run_times": {"this_property": ["r²SCAN single point with independent-particle optics (5 atoms, 864 k-points, 70 bands, k·p interpolation between the k-points): 23 s on 4 vCPUs (AMD EPYC)."]}}